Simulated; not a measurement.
{"formula": "La2Pd6Au", "space_group": "P-3m1", "property": "optical response and colour of a metal", "method": {"name": "r²SCAN", "program": "dft", "known_error": "In our tests on 21 metals, its reflectance near 633 nm missed the measured one by 4 percentage points in the median, but by 19 to 28 in copper, TiN and AuAl₂, and in an earlier test by 38 in VN."}, "notes": ["The spectrum is that of independent particles, without local fields or spin–orbit coupling. The free electrons' damping isn't calculated, but taken as 0.1 eV. The transitions between bands are smeared by 0.1 eV, and their lifetimes, which would smooth peaks and dips, are left out.", "A reflectance is a flat surface's at normal incidence, and the colour is that of its mirror reflection in daylight. They and ε are means over polarisations. The film is free-standing and has that mean ε, and the sunlight is AM1.5G. The sphere is far smaller than the wavelength, and a value for a range is a mean over photon energy.", "r²SCAN misplaces the f levels of La, so the transitions from or to them are unreliable.", "The lowest plasmon is taken as the first energy at which ε₁ rises through zero with an ε₂ under 2, or under 5 if that zero is sharp. The strongest peak of energy loss can lie far higher. Over 8 eV ε₁ often grazes zero, so the plasmon can be many eV wide, and another zero could have counted. Its energy hasn't been tested against measurement."], "structure": {"cell": {"a": 5.7, "c": 6.282}, "sites": [["La", "2d", "1/3", "2/3", 0.1831], ["Pd", "6i", 0.1741, 0.8259, 0.6721], ["Au", "1a", 0, 0, 0]], "relaxed_in": "r²SCAN", "starting_structure": "a calculated one from the Alexandria database"}, "values": {"unscreened_plasma_energy_of_free_electrons_eV": 2.87, "least_unscreened_plasma_energy_over_polarisations_eV": 2.32, "polarisation_of_plasmon_and_onset": "along c", "lowest_plasmon_eV": 9.01, "interband_onset_eV": null, "reflectance_percent": {"450 nm": 49, "550 nm": 51, "633 nm": 56, "650 nm": 56}, "permittivity_at_633_nm": {"ε1": 0.61, "ε2": 22}, "interband_ε2": {"0.5 eV": 28, "0.75 eV": 34, "1 eV": 26, "1.25 eV": 26, "1.5 eV": 28, "2 eV": 21, "3 eV": 15, "5 eV": 7.9}, "colour_CIELAB": {"L*": 77, "a*": 1, "b*": 3, "C*": 3}, "sunlight_absorbed_by_an_opaque_piece_percent": 46, "daylight_through_a_10_nm_film_percent": 24, "width_of_hyperbolic_range_eV": 0.0, "absorption_of_a_small_sphere_in_water_um2_per_um3": {"400 to 700 nm": 15, "700 to 1350 nm": 4.2}, "mean_interband_ε2_from_800_to_2500_nm": 28}, "ground_state": {"method": "r²SCAN", "program": "dft", "energy_above_hull_meV_per_atom": 62, "magnetic_order": "none"}, "notes_on_the_results": {"notes": ["The free electrons' plasma energy is 2.87 eV (2.3 across c and 3.7 along c). The plasmon is given for light polarised along c, where the crystal conducts best. That polarisation's ε₁ first rises through zero at 0.51 eV, but with an ε₂ of 42 that is too damped to count as a plasmon. The lowest zero that is sharp, or has little loss, is the plasmon at 9.01 eV.", "Up to 8 eV, the mean ε₂ of the transitions between bands has a local peak of 34 at 0.7 eV. For light polarised along c, the ε₂ of the transitions between bands is already over 1 at 0.3 eV, the lowest energy that is looked at, so no onset is given. A clear window, in which it stays under 1 just above the plasmon, is looked for only where the plasmon lies under 5 eV.", "At 633 nm, by axis, ε is 3.2 + 23i across c and −4.5 + 20i along c. Depending on the polarisation, it reflects 54% across c and 58% along c, a contrast of 4 points.", "The absorption of a small sphere of it in water has no strong, clear peak between 0.5 and 5 eV, but rises to 68 μm² per μm³ by 5 eV. The sphere's plasmon needs ε₁ near −3.5 and a small ε₂.", "From 1.70 eV to 3.03 eV, ε₁ is negative for one polarisation and positive for another, and that is the widest of several such stretches. But to count as hyperbolic it has to be larger in size than ε₂ in both, and no such range is 0.05 eV wide. Within that stretch it comes nearest at 1.89 eV, where ε is 4.1 + 25i across c and −3.8 + 23i along c."]}, "run_times": {"this_property": ["r²SCAN single point with independent-particle optics (9 atoms, 448 k-points, 182 bands, k·p interpolation between the k-points): 5.0 min on 4 vCPUs (Intel Xeon)."]}}